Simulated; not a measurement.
{"step": "CoH(PF3)4* → Co(PF3)4* + H*", "covered_by": "H*, 16 in the cell, or 10.2 a nm²", "face": "CoSi(100)", "about": "Part of a network of reactions for the thermal atomic layer deposition of CoSi on itself. The slab was cut from the crystal at rev-vdW-DF2's lattice (a = 4.419 Å), and is 7.5 Å thick, with its lowest 50% of atoms held and Co and Si outermost. In rev-vdW-DF2 it had the lowest surface energy, by only 1 to 3%, of 29 endings of 6 low-index faces that aren't polar, each in its smallest cell, at chemical potentials midway between those of the film's equilibria with its two neighbouring solids. In rev-vdW-DF2's tests of this slab with Cl, CO and an adatom, a finer k-mesh than the energies' moved an energy of adsorption by up to 0.008 eV (0.5%), a wider cell (where the site was the same) by 0.005 eV (0.3%), and more held layers by 0.01 eV (0.7%), where the percentages are of those energies' mean size. The clean slab has no moment in rev-vdW-DF2, but r²SCAN+rVV10 has a magnetic state that is 20 meV an atom lower, which isn't used.", "method": "Plane-wave PAW DFT in our DFT code. rev-vdW-DF2 made the structures and vibrations, from starts that learned potentials proposed, and r²SCAN+rVV10, optB88-vdW and RPBE are single points on those structures. optB88-vdW is close kin to rev-vdW-DF2, so their agreement shows little. RPBE has no dispersion, so it binds large fragments too weakly, to the slab and to each other. A star marks what is adsorbed. Energies are electronic, with no zero-point energy unless they say so. PET-MAD ran with D3 dispersion. The slab is Co64Si64, with its lowest 64 atoms held, in a cell of 1.56 nm² by 27.5 Å, with a dipole correction. Its k-mesh is 2×2 shifted for structures and 2×2 shifted for energies, which are extrapolated from a Gaussian smearing of 0.2 eV. Each energy had a search for lower electronic states. rev-vdW-DF2's also tested for a magnet, and the other methods have spin only where it found one. In a bond or a structure the slab's atoms are marked (s) and the layer's (l), and z is from the slab's highest atom under the layer alone. Atoms count as bonded within 1.22 times the sum of their covalent radii plus 0.1 Å, and hollows of different stacking aren't told apart. Wavenumbers are with the slab held still, so by the reduced mass the stretch of a bond to one of its atoms is too low, by up to about half where that atom is much the lighter. The layer is held still too, so the stretch of a heavy atom's bond to one of its light atoms can be several times too low. The layer's copies are spectators, and whatever the equation names is added to them. Every structure has that same count, which stay whole on the slab but are arranged anew, and its energy is taken against the layer alone, as its own search arranged it, which needn't be the lowest way. What is added can squeeze the spectators into the rest of a small cell, which can cost more than on a wide face at this coverage. Only a metal atom that is added, bare or in a complex, may bond to spectators, and not if one of its ligands is their like. Any other bond to one counts as another species, and so as another step. Whether such a layer would form, or last at a process's temperature, isn't tested here. Each reactant and product is at its lowest found, in a cell of its own with the whole layer. But CoH(PF3)4* was sought by landing the free molecule, so a lower form may lie behind a barrier. A path may pass through such a form, and the values still count from the given one.", "the_layer_alone_in_rev-vdW-DF2": {"copies_by_their_bonds": {"H to 1 Co": 8, "H to 1 Co and 1 Si": 8}}, "search": "The learned potential PET-MAD began 18 scans and 40 guesses with the bonds half made, tried tops in 64 further arrangements of the spectators, and refined the lowest. DFT tried 4 of its lowest paths, and a lower one may exist. Moves between sites, of the spectators too, are taken to be faster than the step.", "known_errors": ["Against 15 barriers of small molecules on Ru, Rh, Ir and NiAl, derived from measurements (three are those of functionals that match molecular beams, one of them RPBE), the mean absolute error was 0.41 eV (46% of the mean size) in rev-vdW-DF2, 0.50 (55%) in r²SCAN+rVV10, 0.35 (39%) in optB88-vdW and 0.16 (18%) in RPBE. On average rev-vdW-DF2 put the 7 from the gas 0.56 eV (77%) too low, the 5 splittings on the surface 0.29 eV (31%) too low and the 3 recombinations 0.28 eV (22%) too high. In rev-vdW-DF2, 29 differences between them of over 0.2 eV (0.87 on average) were 58% off, and 86% had the right sign. So rev-vdW-DF2 missed our pass mark (0.2 eV and 25%, with differences under 50% off and 85% right in sign). RPBE met it. Trends between faces are barely tested. No measured case had a halogen, a precursor or a large ligand, or was on Mo or a silicide.", "In all 26 whole reactions that were checked against tabulated enthalpies (of metal halides, carbonyls and RuO₄), all four methods put the way from the gaseous precursor to the film too far uphill, by a mean 1.6 to 1.9 eV a molecule (47% to 57% of the mean size). Their spread doesn't show this error, and how it's shared among the steps is unknown.", "That check is of clean faces. Among spectators only two values were checked, water's binding among O on Ru and CO's barrier to burning among O on Rh (with 0.44 of a layer, against the measured 0.5), and the mean absolute error was 0.18 eV (20% of the mean size) in rev-vdW-DF2, 0.33 (37%) in r²SCAN+rVV10, 0.18 (21%) in optB88-vdW and 0.27 (30%) in RPBE. These are too few for a pass.", "A lower arrangement may exist. A fragment that is no step's reactant has seldom had such a start.", "Of 161 random states and tops on covered faces, a search twice as long from another seed found one lower by over 0.1 eV for 29 (18%), by 1.12 eV at most, and only a higher one for 25. It found one for 1 of the 2 that had none.", "In 14 random cases with no spin in the narrower cells, VASP's r²SCAN+rVV10 gave the saddles' heights over their two ends within 0.008 eV of this program's on average (1.0% of their mean size), and 0.04 eV at worst."], "outcome": "On the lowest proposed path DFT found no saddle, and its products relaxed straight back to the reactants. The path may rise further, so the barrier is a lower bound for it. The top is no stationary point: DFT relaxed it with its reacting coordinates held where PET-MAD's path was highest, and with springs on any other bond within the adsorbate that was about to part.", "top_above_the_reactants_eV": {"covered": {"rev-vdW-DF2": 0.56, "r²SCAN+rVV10": 0.59, "optB88-vdW": 0.54, "RPBE": 1.2, "range": "0.66 eV, 91% of their mean size (0.05 eV without RPBE)"}, "clean": {"rev-vdW-DF2": 0.28, "r²SCAN+rVV10": 0.32, "optB88-vdW": 0.26, "RPBE": 0.27}}, "top_above_the_free_molecule_eV": {"covered": {"rev-vdW-DF2": -0.03, "r²SCAN+rVV10": -0.07, "optB88-vdW": -0.27, "RPBE": 1.47, "range": "1.74 eV, 378% of their mean size (0.24 eV without RPBE)", "signs": "differ, but only by RPBE's"}, "clean": {"rev-vdW-DF2": -0.44, "r²SCAN+rVV10": -0.51, "optB88-vdW": -0.69, "RPBE": 0.86}}, "rates": {"about": "By transition-state theory, at kT/h over the highest in free energy of the top and the two sides, with no tunnelling, diffusion or count of equivalent paths. Where two fragments meet, a constant is per site, and is to be multiplied by both coverages. The adsorbate's atoms vibrate harmonically on a rigid slab, with imaginary modes and those under 50 cm⁻¹ raised to that, which understates the entropy of what is loosely bound. They leave out the layer's own vibrations and the entropy of its arrangements. The products apart have no energy here, so no rise to them is counted.", "°C": [200, 300, 400], "forward": {"rev-vdW-DF2_zero_point_change_to_the_top_eV": -0.1, "rev-vdW-DF2_prefactor_over_the_top_at_300_°C_per_s": "7.6e+11", "log10_rate_constant_per_s": {"rev-vdW-DF2": [6.9, 7.8, 8.5], "r²SCAN+rVV10": [6.7, 7.6, 8.3], "optB88-vdW": [7.2, 8.0, 8.7], "RPBE": [0.2, 2.3, 3.7], "range": [7.0, 5.7, 5.0], "range_without_RPBE": [0.5, 0.4, 0.4]}}, "from_the_gas": {"about": "Of an ideal gas that is trapped at every collision, and then either leaves or takes this step, on 15 sites a nm². It assumes a free way to where the path begins, which may be a ready hole in the layer, so the real chance may be orders of magnitude lower.", "collisions_per_site_and_s_at_10_Pa": [4000.0, 3600.0, 3300.0], "log10_chance_per_collision_if_the_way_in_is_free": {"rev-vdW-DF2": [-5.1, -5.1, -5.1], "r²SCAN+rVV10": [-4.7, -4.8, -4.8], "optB88-vdW": [-2.6, -3.0, -3.3], "RPBE": [-21.1, -18.3, -16.3], "range": [18.5, 15.3, 13.0], "range_without_RPBE": [2.5, 2.1, 1.8]}}}, "in_rev-vdW-DF2": {"apart": {"CoH(PF3)4*": "it lies clear of the slab", "H*": "H to 1 Co"}, "along_the_path": {"before": {"eV_against_the_top_on_the_structures_mesh": -0.3, "parting_Co1–H18_Å": 1.52, "bonded": "it lies clear of the slab"}, "top": {"eV_against_the_top_on_the_structures_mesh": 0.0, "parting_Co1–H18_Å": 2.03, "bonded": "H to 1 Co"}}, "at_the_top": {"bonds_to_the_slab_Å": {"H18–Co(s)": [1.64]}, "own_bonds_Å": {"Co1–P3": 2.08, "F2–P3": 1.59, "P3–F4": 1.59, "P3–F5": 1.6, "Co1–P7": 2.08, "F6–P7": 1.59, "P7–F8": 1.59, "P7–F9": 1.59, "Co1–P11": 2.07, "F10–P11": 1.59, "P11–F12": 1.59, "P11–F13": 1.59, "Co1–P15": 2.06, "F14–P15": 1.57, "P15–F16": 1.58, "P15–F17": 1.57}, "bader_charge_e": -0.44, "bader_charges_e": {"Co1": 0.02, "F2": -0.79, "P3": 2.29, "F4": -0.81, "F5": -0.81, "F6": -0.8, "P7": 2.3, "F8": -0.79, "F9": -0.81, "F10": -0.81, "P11": 2.3, "F12": -0.79, "F13": -0.81, "F14": -0.79, "P15": 2.41, "F16": -0.79, "F17": -0.79}, "work_function_eV": {"the_layer_alone": 4.95, "with_it": 5.39}, "wavenumbers_cm-1": "17 21 25 32 36 39 44 55 55 62 65 66 80 92 93 166 180 182 202 206 214 215 218 219 305 332 339 340 343 349 354 360 360 383 390 467 486 490 495 507 514 759 766 777 786 791 793 797 799 803 846 849 857 1016", "to_the_nearest_spectators_Å": ["H18–H(l) 1.89", "F6–H(l) 2.57", "F10–H(l) 2.64"], "structure_Å": "Co1 0.00 0.00 3.69; F2 -2.47 -1.64 4.75; P3 -1.69 -1.18 3.44; F4 -1.58 -2.63 2.79; F5 -2.98 -0.71 2.63; F6 1.86 -2.54 3.21; P7 1.82 -0.99 3.56; F8 2.70 -1.08 4.88; F9 3.02 -0.54 2.60; F10 -1.05 2.85 2.58; P11 -0.02 2.06 3.50; F12 -0.27 2.91 4.81; F13 1.28 2.85 3.02; F14 1.05 0.78 6.55; P15 -0.07 0.00 5.75; F16 0.02 -1.37 6.52; F17 -1.33 0.59 6.48; H18 -0.09 0.08 1.67; Co(s) -0.07 -0.41 0.11; H(l) 0.12 -1.70 1.07; H(l) 3.37 -2.67 1.13; H(l) -3.24 3.48 1.25"}}, "notes": ["The clean face's top is no saddle.", "In RPBE the reactant lies above the free molecule at this structure, so barriers and rates from that state mean little there."], "run_times": ["a search for a fragment's layers with the learned potential PET-MAD (165 atoms): 6,448 s on 16 vCPUs (Intel Xeon).", "anneals by molecular dynamics, and relaxations with a learned potential, and not DFT (144 atoms): 47 s on one shared H100.", "relaxations with a learned potential, and not DFT (144 atoms): 1 s on one shared H100.", "rev-vdW-DF2 relaxation of a slab in our DFT code, 4 runs (144 atoms): 123 to 362 s each on 16 vCPUs (AMD EPYC, Intel Xeon).", "rev-vdW-DF2 single point on a slab in our DFT code, with a search for lower electronic states, 4 runs (144 to 162 atoms): 45 to 4,799 s each on 16 vCPUs (AMD EPYC, Intel Xeon).", "a search for a fragment's poses with the learned potential PET-MAD (146 atoms): 1,573 s on 16 vCPUs (AMD EPYC).", "a search for a step's saddles with the learned potential PET-MAD, 2 runs (146 to 162 atoms): 3,005 to 3,133 s each on 16 vCPUs (Intel Xeon).", "a search for a fragment's poses among spectators with the learned potential PET-MAD (162 atoms): 911 s on 16 vCPUs (Intel Xeon).", "rev-vdW-DF2 search for a saddle and its ends in our DFT code, with the learned potential PET-MAD choosing the steps (162 atoms): 7,614 s on 16 vCPUs (Intel Xeon).", "r²SCAN+rVV10 single point on a slab in our DFT code, with a search for lower electronic states, 2 runs (144 to 162 atoms): 218 to 1,011 s each on 16 vCPUs (AMD EPYC, Intel Xeon).", "optB88-vdW single point on a slab in our DFT code, with a search for lower electronic states, 2 runs (144 to 162 atoms): 55 to 210 s each on 16 vCPUs (AMD EPYC, Intel Xeon).", "RPBE single point on a slab in our DFT code, with a search for lower electronic states, 2 runs (144 to 162 atoms): 41 to 111 s each on 16 vCPUs (AMD EPYC, Intel Xeon).", "rev-vdW-DF2 force constants of an adsorbate by finite differences in our DFT code, 3 runs (162 atoms): 1,643 to 2,888 s each on 16 vCPUs (Intel Xeon)."]}